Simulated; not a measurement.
{"material": "Pt₅Ga₃ on InGaP₂(001)", "family": "metallic compounds on III–V and II–VI semiconductors", "design": {"semiconductor": "InGaP2", "face": "(001)", "contact": "Pt5Ga3"}, "name": "Pt₅Ga₃ on InGaP₂(001)", "semiconductor": "InGaP2", "semiconductor_face": "(001)", "contact": "Pt5Ga3", "contact_structure": "relaxed from COD 1523253", "contact_space_group": "Cmmm", "spin": "none, so any magnetic order is left out", "terminating_element": null, "segregated_element": null, "method": "Periodic cells of alternating semiconductor and contact, each with two interfaces and its own orientation of the contact, which takes the strain. The learned potential PET-MAD chose each cell's endings and arrangement. Our DFT code then relaxed all but the semiconductor's middle in r²SCAN (PAW, 480 eV). A barrier joins r²SCAN's Fermi level to the bulk's HSE06 band edges through the electrostatic potential in that middle, with spin–orbit coupling in the valence edge. It and the interface energy are means of the cell's two interfaces. The interface energy is against the bulk semiconductor and the strained contact, whose strain energy is the learned potential's, at the chemical potentials given, which are in the middle of any range that is left free, and against the pure element for any added atoms. That with no reservoir has each cell at the potentials that favour it least, of those that the two crystals allow with the difference between the two mixed elements held as given. A relaxation has settled once its forces are under 0.12 eV/Å and the next step promises under 0.03 eV, or once they are under 0.35 eV/Å and two steps have gained under 0.03 eV.", "check_against_measurements": {"summary": "This method failed its comparison with measurements on such contacts. Against 47 published barriers of cleanly laid contacts on III–V crystals, nearly all pure metals and two on an antimony-covered face, it was 0.30 eV off (root mean square), and 0.19 eV too low on average. The difference between two contacts on one crystal was 0.22 eV off, which is worse than the 0.17 eV of predicting none, though the difference between two semiconductors under one metal did beat that. These compounds, the ordered alloys and interface energies are unchecked. So these values are this method's, and aren't known to be a real contact's.", "properties": {}}, "notes": ["every interface is clean and at 0 K; the search lets the outer 3 to 4 Å of each crystal mix, which for a reactive metal can take up most or all of the contact, as that may be only 11 Å thick", "the search is short and can miss the lowest arrangement, and the barriers have no image lowering or band bending", "the k-mesh is shifted to leave out the zone's centre, so states at a band's very edge aren't sampled; a negative barrier means that the Fermi level lies in the band, and its size is rough", "VASP supplied the band edges' small steps from the k-mesh to the true extrema, and the spin–orbit shift", "the two mixed elements' chemical potentials differ as the energies of formation of InP and GaP do, or as nearly as the contact allows", "InGaP₂ is an ordered crystal, which stands for the alloy with equal parts"], "caution": "Some of these results are doubtful; see the notes after them.", "electron_barrier_eV": 0.98, "hole_barrier_eV": 0.75, "hse06_band_gap_eV": 1.73, "interface_energy_J_per_m2": 0.41, "interface_energy_with_no_reservoir_J_per_m2": 0.61, "values_are": "means over the cells", "cells_without_a_result": 0, "barrier_standard_error_eV": 0.07, "barrier_standard_error_is": "from the 0.14 eV by which such a contact's cells usually scatter", "chemical_potentials_against_the_elements_eV": {"In": -0.35, "Ga": -0.64, "P": -0.35, "Pt": -0.56}, "cells": [{"contact_face": "(100)", "contact_strains_percent": [1.1, -0.3], "area_angstrom2": 64.1, "formula": "Ga34In16P36Pt36", "electron_barrier_eV": 0.91, "hole_barrier_eV": 0.83, "interface_energy_J_per_m2": 0.45, "k_mesh": [4, 4, 1], "largest_force_eV_per_angstrom": 0.097, "relaxation_settled": true, "thickest_mixed_layer_angstrom": 1.1, "contact_atoms": 54, "contact_atoms_over_3.6_angstrom_from_the_semiconductors": 32, "structure_from_the_learned_potential": {"lattice_angstrom": [[8.004, 0.0, 0.0], [0.0, 8.004, 0.0], [-1.944, 3.98, 37.045]], "species": ["Ga", "Ga", "Ga", "Ga", "Ga", "Ga", "Pt", "Pt", "Pt", "Pt", "Pt", "Pt", "Pt", "P", "P", "Pt", "Pt", "Pt", "P", "P", "Pt", "In", "In", "In", "In", "P", "P", "P", "P", "Ga", "Ga", "Ga", "Ga", "P", "P", "P", "P", "In", "In", "In", "In", "P", "P", "P", "P", "Ga", "Ga", "Ga", "Ga", "P", "P", "P", "P", "In", "In", "In", "In", "P", "P", "P", "P", "Ga", "Ga", "Ga", "Ga", "P", "P", "P", "P", "In", "In", "In", "In", "P", "P", "P", "P", "Ga", "Ga", "Ga", "Ga", "P", "P", "P", "P", "Pt", "Pt", "Pt", "Pt", "Pt", "Ga", "Ga", "Pt", "Pt", "Ga", "Ga", "Ga", "Ga", "Pt", "Pt", "Pt", "Pt", "Pt", "Pt", "Pt", "Pt", "Ga", "Ga", "Pt", "Pt", "Ga", "Ga", "Ga", "Ga", "Pt", "Pt", "Pt", "Pt", "Pt", "Pt", "Pt", "Pt"], "cartesian_positions_angstrom": [[1.956, 6.366, -15.28], [1.957, 1.645, -15.28], [5.955, 1.734, -15.227], [5.956, 6.274, -15.22], [3.774, 4.009, -15.203], [0.119, 4.006, -15.164], [4.002, 8.009, -14.881], [7.91, 8.008, -14.852], [5.935, 3.995, -14.058], [3.416, 2.304, -13.222], [3.412, 5.715, -13.222], [0.569, 2.301, -13.205], [0.568, 5.712, -13.204], [4.149, 8.013, -12.545], [7.84, 0.004, -12.515], [5.995, 6.587, -12.404], [5.998, 1.425, -12.388], [1.998, 0.007, -11.763], [3.67, 4.009, -11.641], [0.359, 4.007, -11.615], [6.024, 4.008, -11.422], [2.004, 2.079, -10.11], [2.0, 5.959, -10.095], [6.003, 5.955, -9.716], [6.002, 2.074, -9.702], [3.915, 6.026, -8.333], [3.91, 1.986, -8.333], [0.092, 1.984, -8.334], [0.086, 6.029, -8.33], [0.045, 0.006, -7.01], [0.018, 4.005, -7.037], [3.962, 8.008, -7.013], [3.99, 4.006, -7.035], [6.005, 0.0, -5.742], [6.006, 4.002, -5.74], [2.005, 8.004, -5.678], [2.004, 4.002, -5.71], [6.003, 6.003, -4.164], [6.003, 2.001, -4.164], [2.001, 6.003, -4.164], [2.001, 2.001, -4.164], [8.004, 6.003, -2.616], [0.0, 2.001, -2.616], [4.002, 6.003, -2.616], [4.002, 2.001, -2.616], [0.0, 0.0, -1.308], [0.0, 4.002, -1.308], [4.002, 8.004, -1.308], [4.002, 4.002, -1.308], [6.003, 0.0, 0.0], [6.003, 4.002, 0.0], [2.001, 8.004, 0.0], [2.001, 4.002, 0.0], [6.003, 6.003, 1.549], [6.003, 2.001, 1.549], [2.001, 6.003, 1.549], [2.001, 2.001, 1.549], [8.004, 6.003, 3.098], [0.0, 2.001, 3.098], [4.002, 6.003, 3.098], [4.002, 2.001, 3.098], [0.0, 0.0, 4.406], [0.0, 4.002, 4.406], [4.002, 8.004, 4.406], [4.002, 4.002, 4.406], [6.001, -0.006, 5.722], [6.003, 3.998, 5.691], [2.004, 7.997, 5.722], [2.002, 3.998, 5.691], [2.008, 2.017, 7.268], [2.009, 5.977, 7.27], [5.993, 2.017, 7.268], [5.994, 5.977, 7.27], [-0.001, 5.944, 8.802], [-0.002, 2.033, 8.8], [4.0, 2.059, 8.824], [4.002, 5.929, 8.827], [-0.002, 7.99, 10.02], [4.0, -0.007, 10.0], [0.0, 3.988, 10.199], [4.0, 3.993, 10.28], [1.992, 7.99, 11.298], [6.007, 7.989, 11.297], [6.056, 3.986, 11.604], [1.945, 3.988, 11.606], [2.021, 1.887, 12.659], [5.98, 1.886, 12.658], [2.028, 6.086, 12.657], [5.973, 6.085, 12.657], [4.003, 7.991, 13.15], [8.002, 2.282, 14.237], [8.003, 5.692, 14.228], [1.985, 3.987, 14.366], [6.014, 3.987, 14.368], [4.0, 5.645, 14.377], [4.001, 2.333, 14.37], [1.905, 7.99, 14.504], [6.093, 7.989, 14.509], [8.004, 7.987, 15.998], [4.002, 7.984, 16.07], [5.996, 2.013, 16.29], [2.011, 2.012, 16.288], [5.998, 5.958, 16.291], [2.006, 5.958, 16.288], [8.004, 3.982, 16.554], [4.003, 3.985, 16.58], [8.005, 6.249, 18.096], [4.004, 6.288, 18.129], [6.044, 7.989, 18.167], [1.963, 7.988, 18.163], [8.006, 1.723, 18.1], [4.004, 1.684, 18.131], [6.002, 3.988, 18.127], [2.005, 3.989, 18.124], [8.006, 3.981, 19.644], [4.007, 3.981, 19.666], [6.001, 5.945, 20.09], [2.011, 5.945, 20.075], [6.0, 2.02, 20.096], [2.011, 2.02, 20.08], [7.998, 7.982, 20.205], [4.008, 7.985, 20.187]]}, "structure_relaxed_in_r2scan": {"lattice_angstrom": [[8.004, 0.0, 0.0], [0.0, 8.004, 0.0], [-1.939, 3.985, 37.001]], "species": ["Ga", "Ga", "Ga", "Ga", "Ga", "Ga", "Pt", "Pt", "Pt", "Pt", "Pt", "Pt", "Pt", "P", "P", "Pt", "Pt", "Pt", "P", "P", "Pt", "In", "In", "In", "In", "P", "P", "P", "P", "Ga", "Ga", "Ga", "Ga", "P", "P", "P", "P", "In", "In", "In", "In", "P", "P", "P", "P", "Ga", "Ga", "Ga", "Ga", "P", "P", "P", "P", "In", "In", "In", "In", "P", "P", "P", "P", "Ga", "Ga", "Ga", "Ga", "P", "P", "P", "P", "In", "In", "In", "In", "P", "P", "P", "P", "Ga", "Ga", "Ga", "Ga", "P", "P", "P", "P", "Pt", "Pt", "Pt", "Pt", "Pt", "Ga", "Ga", "Pt", "Pt", "Ga", "Ga", "Ga", "Ga", "Pt", "Pt", "Pt", "Pt", "Pt", "Pt", "Pt", "Pt", "Ga", "Ga", "Pt", "Pt", "Ga", "Ga", "Ga", "Ga", "Pt", "Pt", "Pt", "Pt", "Pt", "Pt", "Pt", "Pt"], "cartesian_positions_angstrom": [[1.955, 6.355, -15.267], [1.955, 1.652, -15.269], [5.952, 1.734, -15.22], [5.953, 6.265, -15.213], [3.757, 4.004, -15.157], [0.124, 4.004, -15.114], [4.006, 8.004, -14.883], [7.911, 8.005, -14.862], [5.927, 3.994, -14.04], [3.43, 2.272, -13.214], [3.428, 5.734, -13.21], [0.551, 2.264, -13.198], [0.552, 5.744, -13.196], [4.15, 8.006, -12.536], [7.823, 0.002, -12.51], [5.988, 6.613, -12.37], [5.988, 1.394, -12.364], [1.991, 0.008, -11.778], [3.708, 4.003, -11.629], [0.328, 4.004, -11.619], [6.025, 4.005, -11.41], [2.006, 2.132, -10.167], [2.005, 5.898, -10.159], [6.008, 5.933, -9.689], [6.009, 2.079, -9.685], [3.893, 6.032, -8.354], [3.891, 1.976, -8.356], [0.12, 1.974, -8.352], [0.116, 6.034, -8.35], [0.053, 0.002, -7.021], [0.019, 4.003, -7.058], [3.954, 8.006, -7.025], [3.987, 4.002, -7.058], [6.005, 0.001, -5.747], [6.005, 4.003, -5.746], [2.004, 8.004, -5.673], [2.003, 4.003, -5.718], [6.003, 6.003, -4.164], [6.003, 2.001, -4.164], [2.001, 6.003, -4.164], [2.001, 2.001, -4.164], [8.004, 6.003, -2.616], [0.0, 2.001, -2.616], [4.002, 6.003, -2.616], [4.002, 2.001, -2.616], [0.0, 0.0, -1.308], [0.0, 4.002, -1.308], [4.002, 8.004, -1.308], [4.002, 4.002, -1.308], [6.003, 0.0, 0.0], [6.003, 4.002, 0.0], [2.001, 8.004, 0.0], [2.001, 4.002, 0.0], [6.003, 6.003, 1.549], [6.003, 2.001, 1.549], [2.001, 6.003, 1.549], [2.001, 2.001, 1.549], [8.004, 6.003, 3.098], [0.0, 2.001, 3.098], [4.002, 6.003, 3.098], [4.002, 2.001, 3.098], [0.0, 0.0, 4.406], [0.0, 4.002, 4.406], [4.002, 8.004, 4.406], [4.002, 4.002, 4.406], [5.999, -0.004, 5.742], [6.002, 3.998, 5.703], [2.005, 8.0, 5.742], [2.002, 3.998, 5.703], [2.009, 2.022, 7.28], [2.009, 5.973, 7.28], [5.995, 2.022, 7.28], [5.995, 5.973, 7.28], [0.0, 5.938, 8.822], [-0.0, 2.047, 8.822], [4.002, 2.07, 8.85], [4.002, 5.918, 8.85], [-0.001, 7.994, 10.001], [4.002, -0.009, 9.999], [0.001, 3.991, 10.249], [4.002, 3.993, 10.334], [1.99, 7.992, 11.301], [6.013, 7.992, 11.3], [6.058, 3.99, 11.647], [1.948, 3.99, 11.646], [1.984, 1.868, 12.621], [6.017, 1.869, 12.621], [1.984, 6.111, 12.62], [6.02, 6.111, 12.62], [4.002, 7.991, 13.115], [8.003, 2.238, 14.293], [8.004, 5.739, 14.292], [1.978, 3.989, 14.312], [6.024, 3.99, 14.312], [4.001, 5.67, 14.374], [4.001, 2.308, 14.373], [1.96, 7.991, 14.518], [6.041, 7.99, 14.521], [8.004, 7.991, 15.934], [4.0, 7.988, 16.093], [5.985, 2.02, 16.279], [2.018, 2.02, 16.281], [5.99, 5.955, 16.28], [2.014, 5.955, 16.281], [8.003, 3.986, 16.525], [4.003, 3.99, 16.544], [8.002, 6.244, 18.092], [4.004, 6.279, 18.14], [6.059, 7.991, 18.155], [1.937, 7.99, 18.155], [8.003, 1.73, 18.094], [4.003, 1.694, 18.142], [5.994, 3.986, 18.116], [2.014, 3.987, 18.112], [8.008, 3.984, 19.616], [4.006, 3.981, 19.656], [6.002, 5.951, 20.062], [2.009, 5.952, 20.053], [6.003, 2.017, 20.07], [2.008, 2.015, 20.059], [7.995, 7.984, 20.217], [4.006, 7.986, 20.178]]}}, {"contact_face": "(010)", "contact_strains_percent": [6.9, 1.1], "area_angstrom2": 64.1, "formula": "Ga35In16P34Pt32", "electron_barrier_eV": 1.12, "hole_barrier_eV": 0.61, "interface_energy_J_per_m2": 0.36, "k_mesh": [4, 4, 1], "largest_force_eV_per_angstrom": 0.113, "relaxation_settled": true, "thickest_mixed_layer_angstrom": 0.0, "contact_atoms": 51, "contact_atoms_over_3.6_angstrom_from_the_semiconductors": 32, "structure_from_the_learned_potential": {"lattice_angstrom": [[8.004, 0.0, 0.0], [0.0, 8.004, 0.0], [1.623, -0.006, 36.099]], "species": ["Ga", "Pt", "Pt", "Ga", "Pt", "Pt", "Ga", "Ga", "Pt", "Pt", "Pt", "Pt", "Ga", "Ga", "P", "P", "In", "In", "In", "In", "P", "P", "P", "P", "Ga", "Ga", "Ga", "Ga", "P", "P", "P", "P", "In", "In", "In", "In", "P", "P", "P", "P", "Ga", "Ga", "Ga", "Ga", "P", "P", "P", "P", "In", "In", "In", "In", "P", "P", "P", "P", "Ga", "Ga", "Ga", "Ga", "P", "P", "P", "P", "In", "In", "In", "In", "P", "P", "P", "P", "Ga", "Ga", "Ga", "Ga", "P", "P", "P", "P", "Pt", "Pt", "Pt", "Pt", "Ga", "Ga", "Ga", "Ga", "Pt", "Pt", "Pt", "Pt", "Ga", "Pt", "Pt", "Pt", "Pt", "Ga", "Ga", "Pt", "Pt", "Ga", "Ga", "Pt", "Pt", "Pt", "Pt", "Ga", "Ga", "Pt", "Pt", "Pt", "Pt", "Ga", "Ga", "Pt", "Pt"], "cartesian_positions_angstrom": [[3.024, 6.04, -14.394], [4.944, 4.0, -14.181], [4.812, 8.03, -14.216], [2.404, 1.965, -13.89], [0.723, -0.014, -13.737], [0.717, 3.971, -13.696], [6.623, 5.981, -13.65], [6.711, 2.039, -13.557], [4.276, 2.006, -12.255], [6.5, 4.05, -11.861], [6.476, 7.965, -11.929], [2.063, 6.007, -12.068], [3.928, 4.409, -11.901], [3.926, 7.604, -11.881], [0.743, 7.966, -11.426], [0.765, 4.047, -11.397], [2.105, 2.003, -10.289], [6.122, 6.018, -10.056], [6.072, 2.0, -10.009], [1.943, 6.01, -9.453], [4.001, 2.001, -8.437], [0.088, 2.001, -8.418], [4.146, 6.01, -8.319], [7.861, 6.013, -8.177], [-0.008, 0.09, -7.007], [-0.011, 3.922, -7.015], [4.018, 8.06, -7.042], [4.018, 3.954, -7.046], [5.997, 0.021, -5.704], [5.996, 3.982, -5.706], [2.014, 8.007, -5.722], [2.012, 3.998, -5.727], [6.003, 6.003, -4.164], [6.003, 2.001, -4.164], [2.001, 6.003, -4.164], [2.001, 2.001, -4.164], [8.004, 6.003, -2.616], [0.0, 2.001, -2.616], [4.002, 6.003, -2.616], [4.002, 2.001, -2.616], [0.0, 0.0, -1.308], [0.0, 4.002, -1.308], [4.002, 8.004, -1.308], [4.002, 4.002, -1.308], [6.003, 0.0, 0.0], [6.003, 4.002, 0.0], [2.001, 8.004, 0.0], [2.001, 4.002, 0.0], [6.003, 6.003, 1.549], [6.003, 2.001, 1.549], [2.001, 6.003, 1.549], [2.001, 2.001, 1.549], [8.004, 6.003, 3.098], [0.0, 2.001, 3.098], [4.002, 6.003, 3.098], [4.002, 2.001, 3.098], [0.0, 0.0, 4.406], [0.0, 4.002, 4.406], [4.002, 8.004, 4.406], [4.002, 4.002, 4.406], [5.995, -0.005, 5.723], [5.994, 3.997, 5.699], [2.009, 7.999, 5.712], [2.011, 3.997, 5.687], [2.018, 5.983, 7.26], [2.018, 2.012, 7.26], [5.982, 5.983, 7.281], [5.981, 2.011, 7.279], [0.009, 5.949, 8.773], [0.008, 2.028, 8.77], [3.987, 5.966, 8.858], [3.988, 2.022, 8.857], [0.026, 7.991, 9.974], [0.008, 3.985, 10.165], [3.994, 7.996, 10.122], [3.973, 3.993, 10.259], [6.069, 7.996, 11.316], [1.949, 7.991, 11.397], [6.036, 3.988, 11.528], [1.933, 3.981, 11.591], [6.219, 6.065, 12.623], [6.214, 1.916, 12.625], [1.765, 1.926, 12.779], [1.759, 6.041, 12.768], [0.059, -0.02, 13.435], [4.017, 5.975, 13.943], [4.012, 2.003, 13.986], [-0.055, 2.487, 14.574], [5.725, 3.984, 14.306], [2.249, 3.988, 14.564], [5.633, 7.999, 14.457], [2.52, -0.027, 14.596], [7.962, 5.41, 14.498], [6.09, 5.96, 16.218], [5.947, 2.041, 16.298], [2.527, 5.964, 16.557], [2.596, 1.997, 16.526], [4.164, 7.937, 16.504], [4.197, 4.043, 16.358], [0.122, 8.1, 16.038], [0.251, 4.006, 16.67], [0.163, 6.252, 17.838], [0.216, 1.82, 17.895], [6.014, 7.952, 18.168], [5.962, 4.068, 18.234], [2.045, 8.004, 18.367], [2.356, 3.946, 18.464], [4.202, 5.961, 18.703], [4.315, 2.043, 18.571], [2.03, 5.966, 20.402], [1.885, 1.998, 20.448], [6.775, 6.006, 19.994], [6.742, 2.004, 19.92], [0.394, 7.968, 20.297], [0.359, 4.019, 20.045], [4.156, 8.112, 20.26], [4.267, 3.858, 20.447]]}, "structure_relaxed_in_r2scan": {"lattice_angstrom": [[8.004, 0.0, 0.0], [0.0, 8.004, 0.0], [1.626, -0.013, 36.082]], "species": ["Ga", "Pt", "Pt", "Ga", "Pt", "Pt", "Ga", "Ga", "Pt", "Pt", "Pt", "Pt", "Ga", "Ga", "P", "P", "In", "In", "In", "In", "P", "P", "P", "P", "Ga", "Ga", "Ga", "Ga", "P", "P", "P", "P", "In", "In", "In", "In", "P", "P", "P", "P", "Ga", "Ga", "Ga", "Ga", "P", "P", "P", "P", "In", "In", "In", "In", "P", "P", "P", "P", "Ga", "Ga", "Ga", "Ga", "P", "P", "P", "P", "In", "In", "In", "In", "P", "P", "P", "P", "Ga", "Ga", "Ga", "Ga", "P", "P", "P", "P", "Pt", "Pt", "Pt", "Pt", "Ga", "Ga", "Ga", "Ga", "Pt", "Pt", "Pt", "Pt", "Ga", "Pt", "Pt", "Pt", "Pt", "Ga", "Ga", "Pt", "Pt", "Ga", "Ga", "Pt", "Pt", "Pt", "Pt", "Ga", "Ga", "Pt", "Pt", "Pt", "Pt", "Ga", "Ga", "Pt", "Pt"], "cartesian_positions_angstrom": [[2.972, 6.062, -14.376], [4.977, 3.981, -14.23], [4.763, 8.071, -14.267], [2.346, 1.958, -13.845], [0.681, -0.034, -13.794], [0.686, 3.988, -13.731], [6.643, 5.975, -13.679], [6.723, 2.038, -13.614], [4.27, 2.009, -12.276], [6.5, 4.023, -11.893], [6.474, 7.984, -11.994], [2.066, 6.011, -12.029], [3.942, 4.43, -11.981], [3.948, 7.584, -11.941], [0.736, 7.964, -11.482], [0.753, 4.06, -11.431], [2.074, 2.003, -10.292], [6.145, 6.023, -10.094], [6.096, 2.005, -10.022], [1.954, 6.006, -9.416], [4.005, 1.999, -8.454], [0.103, 1.991, -8.409], [4.175, 6.008, -8.318], [7.849, 6.011, -8.171], [-0.008, 0.087, -6.996], [-0.014, 3.913, -7.011], [4.022, 8.059, -7.042], [4.022, 3.95, -7.046], [5.997, 0.022, -5.699], [5.997, 3.98, -5.702], [2.018, 8.007, -5.721], [2.013, 4.0, -5.729], [6.003, 6.003, -4.164], [6.003, 2.001, -4.164], [2.001, 6.003, -4.164], [2.001, 2.001, -4.164], [8.004, 6.003, -2.616], [0.0, 2.001, -2.616], [4.002, 6.003, -2.616], [4.002, 2.001, -2.616], [0.0, 0.0, -1.308], [0.0, 4.002, -1.308], [4.002, 8.004, -1.308], [4.002, 4.002, -1.308], [6.003, 0.0, 0.0], [6.003, 4.002, 0.0], [2.001, 8.004, 0.0], [2.001, 4.002, 0.0], [6.003, 6.003, 1.549], [6.003, 2.001, 1.549], [2.001, 6.003, 1.549], [2.001, 2.001, 1.549], [8.004, 6.003, 3.098], [0.0, 2.001, 3.098], [4.002, 6.003, 3.098], [4.002, 2.001, 3.098], [0.0, 0.0, 4.406], [0.0, 4.002, 4.406], [4.002, 8.004, 4.406], [4.002, 4.002, 4.406], [5.995, -0.005, 5.737], [5.993, 3.998, 5.718], [2.005, 8.0, 5.73], [2.008, 3.998, 5.707], [2.015, 5.984, 7.269], [2.014, 2.011, 7.268], [5.973, 5.986, 7.286], [5.974, 2.008, 7.285], [-0.0, 5.948, 8.795], [-0.0, 2.035, 8.794], [3.982, 5.963, 8.881], [3.982, 2.021, 8.878], [0.025, 7.993, 9.984], [0.004, 3.99, 10.19], [3.979, 7.995, 10.135], [3.962, 3.988, 10.278], [6.059, 7.996, 11.338], [1.932, 7.998, 11.426], [6.013, 3.992, 11.558], [1.935, 3.984, 11.596], [6.195, 6.073, 12.613], [6.212, 1.911, 12.614], [1.792, 1.938, 12.762], [1.788, 6.038, 12.748], [0.055, -0.021, 13.438], [4.007, 5.958, 14.013], [4.008, 2.019, 14.056], [-0.048, 2.435, 14.649], [5.746, 3.982, 14.28], [2.163, 3.986, 14.552], [5.606, 8.002, 14.458], [2.502, -0.026, 14.591], [7.975, 5.472, 14.532], [6.093, 5.957, 16.205], [5.9, 2.048, 16.291], [2.581, 5.951, 16.516], [2.676, 2.008, 16.477], [4.163, 7.927, 16.534], [4.221, 4.053, 16.354], [0.074, 8.109, 16.013], [0.26, 4.032, 16.7], [0.183, 6.266, 17.844], [0.29, 1.833, 17.872], [6.056, 7.954, 18.145], [5.972, 4.074, 18.237], [2.039, 8.007, 18.3], [2.42, 3.937, 18.42], [4.205, 5.951, 18.708], [4.346, 2.049, 18.581], [1.986, 5.965, 20.299], [1.898, 2.002, 20.366], [6.783, 6.017, 19.984], [6.79, 2.003, 19.869], [0.405, 7.978, 20.275], [0.383, 4.021, 19.97], [4.134, 8.103, 20.224], [4.266, 3.869, 20.464]]}}, {"contact_face": "(001)", "contact_strains_percent": [6.9, -0.3], "area_angstrom2": 64.1, "formula": "Ga33In16P36Pt34", "electron_barrier_eV": 1.01, "hole_barrier_eV": 0.72, "interface_energy_J_per_m2": 0.35, "rough_electron_barriers_at_the_semiconductors_upper_and_lower_faces_from_the_field_in_its_middle_eV": [1.1, 0.93], "k_mesh": [4, 4, 1], "largest_force_eV_per_angstrom": 0.054, "relaxation_settled": true, "thickest_mixed_layer_angstrom": 2.0, "contact_atoms": 51, "contact_atoms_over_3.6_angstrom_from_the_semiconductors": 29, "structure_from_the_learned_potential": {"lattice_angstrom": [[8.004, 0.0, 0.0], [0.0, 8.004, 0.0], [1.516, -0.093, 36.601]], "species": ["Ga", "Ga", "Pt", "Pt", "Pt", "Ga", "Pt", "Ga", "Pt", "Pt", "Pt", "P", "P", "Pt", "P", "P", "Pt", "Pt", "In", "In", "In", "In", "P", "P", "P", "P", "Ga", "Ga", "Ga", "Ga", "P", "P", "P", "P", "In", "In", "In", "In", "P", "P", "P", "P", "Ga", "Ga", "Ga", "Ga", "P", "P", "P", "P", "In", "In", "In", "In", "P", "P", "P", "P", "Ga", "Ga", "Ga", "Ga", "P", "P", "P", "P", "In", "In", "In", "In", "P", "P", "P", "P", "Ga", "Ga", "Ga", "Ga", "P", "P", "P", "P", "Pt", "Pt", "Pt", "Pt", "Ga", "Ga", "Ga", "Ga", "Ga", "Pt", "Pt", "Pt", "Pt", "Pt", "Pt", "Pt", "Pt", "Ga", "Ga", "Pt", "Pt", "Ga", "Ga", "Ga", "Ga", "Pt", "Pt", "Pt", "Pt", "Pt", "Pt", "Pt", "Pt", "Ga", "Ga", "Pt", "Pt"], "cartesian_positions_angstrom": [[6.462, 5.87, -14.632], [6.262, 2.37, -14.58], [3.807, 3.815, -14.469], [0.321, 3.993, -14.374], [3.85, 0.22, -14.397], [2.27, 6.257, -14.38], [0.032, 0.147, -14.595], [2.011, 1.942, -14.222], [4.831, 2.065, -12.558], [2.186, 4.744, -12.347], [7.77, 2.048, -12.485], [7.899, 4.418, -12.117], [4.537, 4.453, -12.277], [6.199, 6.115, -12.14], [7.905, 7.726, -12.3], [4.526, 7.782, -12.207], [2.198, 7.621, -11.945], [3.846, 3.566, -10.258], [1.875, 1.748, -10.343], [6.169, 2.048, -10.162], [2.049, 5.908, -9.927], [5.889, 5.718, -9.573], [4.063, 2.082, -8.39], [0.066, 1.94, -8.455], [0.055, 5.918, -8.327], [3.885, 6.051, -8.174], [-0.024, -0.014, -7.077], [0.05, 3.912, -7.047], [3.961, 8.104, -7.019], [4.022, 3.972, -6.96], [5.991, 0.017, -5.74], [6.057, 3.993, -5.716], [1.957, 8.021, -5.724], [2.01, 3.98, -5.699], [6.003, 6.003, -4.164], [6.003, 2.001, -4.164], [2.001, 6.003, -4.164], [2.001, 2.001, -4.164], [8.004, 6.003, -2.616], [0.0, 2.001, -2.616], [4.002, 6.003, -2.616], [4.002, 2.001, -2.616], [0.0, 0.0, -1.308], [0.0, 4.002, -1.308], [4.002, 8.004, -1.308], [4.002, 4.002, -1.308], [6.003, 0.0, 0.0], [6.003, 4.002, 0.0], [2.001, 8.004, 0.0], [2.001, 4.002, 0.0], [6.003, 6.003, 1.549], [6.003, 2.001, 1.549], [2.001, 6.003, 1.549], [2.001, 2.001, 1.549], [8.004, 6.003, 3.098], [0.0, 2.001, 3.098], [4.002, 6.003, 3.098], [4.002, 2.001, 3.098], [0.0, 0.0, 4.406], [0.0, 4.002, 4.406], [4.002, 8.004, 4.406], [4.002, 4.002, 4.406], [6.011, -0.005, 5.696], [6.008, 3.996, 5.722], [1.994, 8.0, 5.69], [1.996, 3.996, 5.715], [6.014, 6.015, 7.274], [6.014, 1.98, 7.276], [1.985, 6.014, 7.263], [1.986, 1.981, 7.265], [3.993, 6.044, 8.781], [3.993, 1.939, 8.784], [0.004, 6.029, 8.843], [0.004, 1.955, 8.847], [3.988, 3.992, 9.96], [8.009, 3.992, 10.088], [3.987, 7.991, 10.206], [-0.001, 7.992, 10.257], [2.04, 3.987, 11.355], [5.959, 3.989, 11.33], [2.009, 7.984, 11.607], [5.973, 7.987, 11.551], [5.857, 5.921, 12.679], [5.85, 2.051, 12.67], [2.209, 2.067, 12.735], [2.201, 5.901, 12.747], [3.997, 3.99, 13.226], [8.021, 2.126, 14.128], [8.019, 5.84, 14.154], [4.006, 6.591, 14.449], [4.009, 1.389, 14.454], [6.283, 7.994, 14.416], [1.713, 7.995, 14.42], [1.903, 3.972, 14.716], [6.214, 3.98, 14.532], [1.576, 6.065, 16.409], [5.618, 1.993, 16.356], [1.59, 1.9, 16.451], [5.637, 5.989, 16.332], [3.997, 4.002, 16.172], [7.876, 7.99, 16.305], [7.771, 3.975, 16.695], [3.608, 7.986, 16.648], [3.838, 1.882, 18.271], [7.718, 5.829, 18.355], [3.847, 6.123, 18.289], [7.82, 2.116, 18.361], [2.291, 4.039, 18.138], [6.214, 7.95, 18.222], [5.419, 4.04, 18.371], [1.259, 7.916, 18.516], [2.028, 5.925, 20.316], [5.94, 1.965, 20.144], [1.962, 2.056, 20.119], [5.896, 5.982, 20.422], [3.71, 3.969, 20.277], [7.507, 7.985, 20.461], [7.911, 4.006, 20.1], [3.834, 8.001, 19.945]]}, "structure_relaxed_in_r2scan": {"lattice_angstrom": [[8.004, 0.0, 0.0], [0.0, 8.004, 0.0], [1.421, -0.118, 36.651]], "species": ["Ga", "Ga", "Pt", "Pt", "Pt", "Ga", "Pt", "Ga", "Pt", "Pt", "Pt", "P", "P", "Pt", "P", "P", "Pt", "Pt", "In", "In", "In", "In", "P", "P", "P", "P", "Ga", "Ga", "Ga", "Ga", "P", "P", "P", "P", "In", "In", "In", "In", "P", "P", "P", "P", "Ga", "Ga", "Ga", "Ga", "P", "P", "P", "P", "In", "In", "In", "In", "P", "P", "P", "P", "Ga", "Ga", "Ga", "Ga", "P", "P", "P", "P", "In", "In", "In", "In", "P", "P", "P", "P", "Ga", "Ga", "Ga", "Ga", "P", "P", "P", "P", "Pt", "Pt", "Pt", "Pt", "Ga", "Ga", "Ga", "Ga", "Ga", "Pt", "Pt", "Pt", "Pt", "Pt", "Pt", "Pt", "Pt", "Ga", "Ga", "Pt", "Pt", "Ga", "Ga", "Ga", "Ga", "Pt", "Pt", "Pt", "Pt", "Pt", "Pt", "Pt", "Pt", "Ga", "Ga", "Pt", "Pt"], "cartesian_positions_angstrom": [[6.525, 5.899, -14.695], [6.279, 2.407, -14.659], [3.848, 3.806, -14.511], [0.29, 4.014, -14.456], [3.852, 0.241, -14.426], [2.334, 6.25, -14.44], [0.006, 0.169, -14.571], [2.007, 1.948, -14.353], [4.883, 2.07, -12.608], [2.223, 4.771, -12.396], [7.79, 2.077, -12.54], [7.946, 4.421, -12.199], [4.573, 4.442, -12.345], [6.238, 6.129, -12.148], [7.956, 7.766, -12.26], [4.534, 7.801, -12.235], [2.238, 7.609, -11.903], [3.833, 3.526, -10.361], [1.858, 1.72, -10.32], [6.176, 2.064, -10.185], [2.041, 5.844, -9.93], [5.855, 5.531, -9.581], [4.097, 2.087, -8.41], [0.051, 1.941, -8.458], [0.024, 5.918, -8.352], [3.875, 6.057, -8.18], [-0.059, -0.025, -7.079], [0.042, 3.924, -7.049], [3.92, 8.115, -7.035], [4.02, 3.975, -6.964], [5.955, 0.016, -5.744], [6.052, 3.995, -5.708], [1.929, 8.019, -5.724], [2.005, 3.981, -5.7], [6.003, 6.003, -4.164], [6.003, 2.001, -4.164], [2.001, 6.003, -4.164], [2.001, 2.001, -4.164], [8.004, 6.003, -2.616], [0.0, 2.001, -2.616], [4.002, 6.003, -2.616], [4.002, 2.001, -2.616], [0.0, 0.0, -1.308], [0.0, 4.002, -1.308], [4.002, 8.004, -1.308], [4.002, 4.002, -1.308], [6.003, 0.0, 0.0], [6.003, 4.002, 0.0], [2.001, 8.004, 0.0], [2.001, 4.002, 0.0], [6.003, 6.003, 1.549], [6.003, 2.001, 1.549], [2.001, 6.003, 1.549], [2.001, 2.001, 1.549], [8.004, 6.003, 3.098], [0.0, 2.001, 3.098], [4.002, 6.003, 3.098], [4.002, 2.001, 3.098], [0.0, 0.0, 4.406], [0.0, 4.002, 4.406], [4.002, 8.004, 4.406], [4.002, 4.002, 4.406], [6.012, -0.004, 5.71], [6.01, 3.997, 5.731], [1.998, 8.001, 5.706], [2.0, 3.998, 5.724], [6.029, 6.012, 7.277], [6.031, 1.981, 7.278], [2.001, 6.011, 7.267], [2.001, 1.985, 7.27], [4.01, 6.047, 8.796], [4.012, 1.941, 8.796], [0.021, 6.027, 8.85], [0.021, 1.957, 8.854], [4.013, 3.994, 9.969], [8.033, 3.993, 10.087], [4.003, 7.995, 10.211], [0.026, 7.991, 10.249], [2.066, 3.986, 11.364], [5.989, 4.004, 11.346], [2.028, 7.983, 11.589], [6.009, 8.0, 11.53], [5.862, 5.938, 12.654], [5.852, 2.064, 12.64], [2.178, 2.054, 12.709], [2.187, 5.905, 12.724], [3.985, 3.994, 13.283], [8.001, 2.111, 14.231], [8.012, 5.854, 14.217], [4.005, 6.604, 14.488], [3.992, 1.396, 14.487], [6.269, 8.02, 14.38], [1.776, 7.987, 14.433], [1.872, 3.959, 14.683], [6.208, 3.993, 14.532], [1.58, 6.033, 16.412], [5.584, 2.023, 16.349], [1.562, 1.904, 16.444], [5.64, 6.009, 16.333], [3.955, 4.029, 16.154], [7.866, 7.96, 16.263], [7.737, 3.965, 16.736], [3.582, 8.005, 16.728], [3.843, 1.906, 18.302], [7.651, 5.862, 18.316], [3.806, 6.111, 18.298], [7.789, 2.079, 18.347], [2.286, 4.013, 18.167], [6.208, 7.988, 18.205], [5.346, 4.064, 18.359], [1.216, 7.903, 18.475], [1.991, 5.953, 20.327], [5.901, 1.969, 20.146], [1.91, 2.005, 20.125], [5.887, 5.987, 20.442], [3.648, 3.97, 20.32], [7.469, 7.989, 20.456], [7.89, 4.023, 20.005], [3.814, 7.997, 19.936]]}}, {"contact_face": "(110)", "contact_strains_percent": [3.1, -4.7], "area_angstrom2": 64.1, "formula": "Ga34In22P33Pt36", "electron_barrier_eV": 0.88, "hole_barrier_eV": 0.85, "interface_energy_J_per_m2": 0.48, "rough_electron_barriers_at_the_semiconductors_upper_and_lower_faces_from_the_field_in_its_middle_eV": [1.01, 0.76], "k_mesh": [6, 2, 1], "largest_force_eV_per_angstrom": 0.071, "relaxation_settled": true, "thickest_mixed_layer_angstrom": 1.4, "contact_atoms": 54, "contact_atoms_over_3.6_angstrom_from_the_semiconductors": 33, "structure_from_the_learned_potential": {"lattice_angstrom": [[4.002, 4.002, 0.0], [-8.004, 8.004, 0.0], [-3.172, 1.418, 38.261]], "species": ["Ga", "Pt", "Pt", "Ga", "Ga", "Pt", "Pt", "Pt", "Pt", "Ga", "Ga", "Ga", "Pt", "Pt", "Pt", "Pt", "Pt", "In", "In", "In", "In", "In", "In", "P", "P", "P", "P", "Ga", "Ga", "Ga", "Ga", "P", "P", "P", "P", "In", "In", "In", "In", "P", "P", "P", "P", "Ga", "Ga", "Ga", "Ga", "P", "P", "P", "P", "In", "In", "In", "In", "P", "P", "P", "P", "Ga", "Ga", "Ga", "Ga", "P", "P", "P", "P", "In", "In", "In", "In", "P", "P", "P", "P", "Ga", "Ga", "Ga", "Ga", "P", "P", "P", "P", "Pt", "In", "In", "In", "Pt", "In", "P", "Pt", "Pt", "Pt", "Pt", "Ga", "Pt", "Ga", "Ga", "Pt", "Pt", "Pt", "Pt", "Pt", "Ga", "Pt", "Ga", "Ga", "Pt", "Pt", "Pt", "Ga", "Ga", "Ga", "Pt", "Pt", "Pt", "Pt", "Pt", "Pt", "Ga", "Ga", "Ga", "Pt", "Pt", "Pt"], "cartesian_positions_angstrom": [[1.326, 5.282, -14.936], [-3.37, 6.04, -14.794], [-5.888, 8.618, -14.769], [-4.117, 10.515, -14.724], [-1.467, 7.84, -14.65], [-0.503, 3.472, -14.631], [-3.175, 3.42, -13.791], [-0.514, 0.794, -13.793], [-5.914, 6.068, -13.656], [-1.392, 5.339, -13.136], [1.257, 2.48, -13.05], [-4.046, 7.907, -12.86], [0.988, 4.896, -12.389], [-4.363, 10.311, -12.12], [-1.626, 7.761, -11.975], [-3.592, 5.605, -11.955], [-6.384, 8.218, -11.873], [0.84, 7.132, -10.81], [3.136, 4.682, -10.787], [-5.956, 5.991, -10.309], [-0.427, 3.929, -10.382], [-5.738, 9.574, -9.756], [-2.28, 6.443, -9.738], [0.046, 1.924, -8.477], [-0.022, 6.069, -8.464], [-3.767, 9.929, -8.306], [-4.219, 6.08, -8.252], [-0.021, 8.034, -7.043], [-3.999, 8.012, -6.92], [0.033, -0.053, -7.049], [0.002, 4.007, -7.09], [-1.977, 7.99, -5.677], [-6.021, 8.026, -5.68], [2.008, 3.996, -5.771], [-1.994, 3.999, -5.761], [-2.001, 6.003, -4.164], [-6.003, 6.003, -4.164], [2.001, 2.001, -4.164], [2.001, 6.003, -4.164], [0.0, 6.003, -2.616], [-4.002, 6.003, -2.616], [-4.002, 10.005, -2.616], [0.0, 2.001, -2.616], [0.0, 8.004, -1.308], [-4.002, 8.004, -1.308], [0.0, 0.0, -1.308], [0.0, 4.002, -1.308], [-2.001, 8.004, 0.0], [-6.003, 8.004, 0.0], [2.001, 4.002, 0.0], [-2.001, 4.002, 0.0], [-2.001, 6.003, 1.549], [-6.003, 6.003, 1.549], [2.001, 2.001, 1.549], [2.001, 6.003, 1.549], [0.0, 6.003, 3.098], [-4.002, 6.003, 3.098], [-4.002, 10.005, 3.098], [0.0, 2.001, 3.098], [0.0, 8.004, 4.406], [-4.002, 8.004, 4.406], [0.0, 0.0, 4.406], [0.0, 4.002, 4.406], [-1.996, 7.983, 5.706], [-6.009, 8.008, 5.708], [2.002, 3.993, 5.718], [-1.998, 4.005, 5.711], [-2.021, 9.996, 7.234], [1.988, 6.006, 7.257], [-1.974, 5.996, 7.282], [-6.008, 9.998, 7.282], [-4.017, 5.998, 8.765], [-0.028, 2.014, 8.817], [-3.992, 9.961, 8.814], [0.023, 6.007, 8.861], [-4.001, 11.99, 10.071], [-4.019, 4.059, 10.119], [-4.013, 7.938, 10.126], [0.046, 3.997, 10.171], [-6.035, 8.001, 11.377], [2.06, 3.9, 11.441], [-2.024, 4.172, 11.484], [-1.986, 7.833, 11.485], [-1.4, 5.987, 12.88], [-1.874, 1.973, 12.871], [-2.364, 9.98, 12.922], [-5.941, 9.931, 13.14], [-3.751, 4.214, 13.274], [-3.694, 6.839, 14.112], [-0.302, 4.548, 14.373], [-0.024, 2.314, 14.769], [-3.914, 9.637, 15.047], [-6.027, 7.891, 15.061], [-1.442, 7.575, 15.34], [-2.979, 3.678, 15.613], [1.534, 5.257, 15.542], [3.691, 4.022, 16.015], [-5.569, 5.765, 16.402], [-1.059, 4.912, 16.573], [1.841, 2.349, 16.773], [-3.697, 7.468, 16.958], [-0.87, 2.322, 17.782], [-3.483, 4.876, 17.873], [-1.388, 7.076, 17.856], [-6.32, 7.745, 17.892], [-4.057, 9.732, 17.898], [1.081, 4.455, 17.89], [3.179, 3.794, 19.064], [0.599, 6.464, 19.214], [-1.962, 9.199, 19.14], [1.248, 1.868, 19.362], [-1.424, 4.416, 19.421], [-4.113, 7.085, 19.485], [-0.941, 2.134, 20.65], [-3.712, 4.823, 20.775], [-6.475, 7.59, 20.672], [0.982, 4.21, 20.704], [-1.727, 6.867, 20.677], [-4.35, 9.478, 20.568], [3.306, 3.857, 21.948], [0.779, 6.581, 21.941], [-1.992, 9.316, 21.919], [1.454, 1.957, 22.205], [-1.305, 4.529, 22.188], [-4.035, 7.27, 22.2]]}, "structure_relaxed_in_r2scan": {"lattice_angstrom": [[4.002, 4.002, 0.0], [-8.004, 8.004, 0.0], [-3.213, 1.351, 38.292]], "species": ["Ga", "Pt", "Pt", "Ga", "Ga", "Pt", "Pt", "Pt", "Pt", "Ga", "Ga", "Ga", "Pt", "Pt", "Pt", "Pt", "Pt", "In", "In", "In", "In", "In", "In", "P", "P", "P", "P", "Ga", "Ga", "Ga", "Ga", "P", "P", "P", "P", "In", "In", "In", "In", "P", "P", "P", "P", "Ga", "Ga", "Ga", "Ga", "P", "P", "P", "P", "In", "In", "In", "In", "P", "P", "P", "P", "Ga", "Ga", "Ga", "Ga", "P", "P", "P", "P", "In", "In", "In", "In", "P", "P", "P", "P", "Ga", "Ga", "Ga", "Ga", "P", "P", "P", "P", "Pt", "In", "In", "In", "Pt", "In", "P", "Pt", "Pt", "Pt", "Pt", "Ga", "Pt", "Ga", "Ga", "Pt", "Pt", "Pt", "Pt", "Pt", "Ga", "Pt", "Ga", "Ga", "Pt", "Pt", "Pt", "Ga", "Ga", "Ga", "Pt", "Pt", "Pt", "Pt", "Pt", "Pt", "Ga", "Ga", "Ga", "Pt", "Pt", "Pt"], "cartesian_positions_angstrom": [[1.314, 5.267, -14.942], [-3.358, 6.05, -14.8], [-5.883, 8.637, -14.771], [-4.135, 10.513, -14.774], [-1.509, 7.832, -14.644], [-0.51, 3.489, -14.637], [-3.208, 3.41, -13.815], [-0.536, 0.778, -13.821], [-5.924, 6.081, -13.706], [-1.38, 5.352, -13.148], [1.231, 2.476, -13.064], [-4.06, 7.907, -12.809], [0.981, 4.903, -12.383], [-4.393, 10.316, -12.2], [-1.629, 7.795, -11.995], [-3.578, 5.596, -12.0], [-6.408, 8.193, -11.89], [0.848, 7.144, -10.821], [3.136, 4.66, -10.794], [-5.952, 5.994, -10.278], [-0.412, 3.921, -10.374], [-5.723, 9.587, -9.784], [-2.28, 6.461, -9.757], [0.046, 1.935, -8.48], [-0.022, 6.066, -8.466], [-3.77, 9.917, -8.294], [-4.207, 6.076, -8.244], [-0.021, 8.032, -7.039], [-3.999, 8.004, -6.908], [0.034, -0.055, -7.052], [0.002, 4.003, -7.081], [-1.978, 7.992, -5.674], [-6.023, 8.021, -5.68], [2.008, 4.0, -5.767], [-1.996, 3.999, -5.756], [-2.001, 6.003, -4.164], [-6.003, 6.003, -4.164], [2.001, 2.001, -4.164], [2.001, 6.003, -4.164], [0.0, 6.003, -2.616], [-4.002, 6.003, -2.616], [-4.002, 10.005, -2.616], [0.0, 2.001, -2.616], [0.0, 8.004, -1.308], [-4.002, 8.004, -1.308], [0.0, 0.0, -1.308], [0.0, 4.002, -1.308], [-2.001, 8.004, 0.0], [-6.003, 8.004, 0.0], [2.001, 4.002, 0.0], [-2.001, 4.002, 0.0], [-2.001, 6.003, 1.549], [-6.003, 6.003, 1.549], [2.001, 2.001, 1.549], [2.001, 6.003, 1.549], [0.0, 6.003, 3.098], [-4.002, 6.003, 3.098], [-4.002, 10.005, 3.098], [0.0, 2.001, 3.098], [0.0, 8.004, 4.406], [-4.002, 8.004, 4.406], [0.0, 0.0, 4.406], [0.0, 4.002, 4.406], [-1.992, 7.998, 5.714], [-6.001, 8.005, 5.707], [2.007, 3.999, 5.713], [-1.997, 4.019, 5.71], [-1.979, 10.006, 7.254], [2.015, 6.015, 7.248], [-1.946, 6.008, 7.29], [-5.981, 9.997, 7.271], [-3.972, 6.025, 8.801], [0.006, 2.03, 8.794], [-3.966, 9.981, 8.81], [0.058, 6.018, 8.851], [-3.984, 12.018, 10.049], [-3.939, 4.057, 10.128], [-3.966, 7.988, 10.143], [0.078, 4.007, 10.153], [-6.02, 8.021, 11.348], [2.092, 3.928, 11.438], [-1.947, 4.17, 11.484], [-1.892, 7.861, 11.531], [-1.441, 5.968, 12.903], [-1.875, 2.013, 12.866], [-2.392, 10.078, 12.972], [-5.946, 9.933, 13.117], [-3.977, 4.387, 13.238], [-3.718, 6.997, 14.088], [-0.27, 4.595, 14.349], [-0.008, 2.383, 14.761], [-3.961, 9.683, 15.085], [-6.08, 7.961, 15.18], [-1.418, 7.456, 15.397], [-3.0, 3.884, 15.491], [1.499, 5.419, 15.518], [3.602, 4.071, 15.98], [-5.609, 5.728, 16.355], [-1.051, 4.878, 16.589], [1.805, 2.348, 16.792], [-3.7, 7.457, 16.937], [-0.856, 2.303, 17.799], [-3.525, 4.885, 17.887], [-1.393, 7.014, 17.892], [-6.259, 7.727, 17.985], [-4.056, 9.738, 17.854], [1.109, 4.491, 17.876], [3.186, 3.776, 19.048], [0.634, 6.494, 19.229], [-2.014, 9.116, 19.134], [1.214, 1.839, 19.374], [-1.474, 4.334, 19.404], [-4.18, 7.01, 19.479], [-0.971, 2.066, 20.706], [-3.876, 4.719, 20.881], [-6.522, 7.493, 20.736], [0.927, 4.167, 20.639], [-1.841, 6.692, 20.511], [-4.425, 9.41, 20.487], [3.262, 3.806, 21.947], [0.764, 6.503, 21.954], [-2.114, 9.24, 21.929], [1.439, 1.924, 22.181], [-1.34, 4.514, 22.166], [-4.011, 7.266, 22.191]]}}], "notes_on_the_results": {"notes": ["in 1 of its 4 cells the two crystals have mixed, so the interface isn't abrupt: the barrier there is that of the mixed layer found, and not of the contact's own crystal and face, and the interface energy includes the heat of that reaction, as far as this thin cell and short search let it go", "the search could add or remove atoms at the chemical potentials given, as if from a reservoir, and the interface energy includes what that gained; had the two crystals been their only source, with pure elements left over or the alloy's proportions shifted, the same cells would give 0.61 J/m², or less if those elements reacted in turn", "along (001) this ordered alloy is a stack of pure planes, and the search tried only three of each face's four endings, so which parent compound's layer meets the contact, and a surplus of up to a plane, may come from that limit or from only a slight preference"]}, "run_times": ["structure search with the learned potential PET-MAD, 4 runs (117 to 125 atoms): 584 to 684 s each on 16 vCPUs (AMD EPYC, Intel Xeon).", "r²SCAN relaxation in our DFT code, 4 runs (117 to 125 atoms): 116 to 352 s each on 16 vCPUs (Intel Xeon).", "r²SCAN single point in our DFT code (122 atoms): 1,221 s on 16 vCPUs (Intel Xeon).", "r²SCAN single point in our DFT code, 3 runs (117 to 125 atoms): 137 to 244 s each on 16 vCPUs (AMD EPYC, Intel Xeon)."]}